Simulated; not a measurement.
{"formula": "AlMoO(PO4)2", "space_group": "P4/ncc", "property": "vacancy", "of": {"defect": "P vacancy", "charge": 0}, "method": {"name": "r²SCAN+U (U = 2.7 eV on Mo) supercell, relaxed in a fixed cell", "program": "dft", "known_error": ""}, "notes": ["It is in an antiferromagnetic supercell of 104 atoms that repeats every 12.4 Å.", "No start put an electron or a hole on a chosen atom, so a lower state in which one is trapped may have been missed.", "In the compound the chemical potential of P is at most its element's, and wherever it is lower, the vacancy costs less by as much.", "Only the neutral defect was calculated, though in a crystal with a gap a charged one may cost less.", "The remaining notes are on the crystal's structure and ground state.", "The gap in r²SCAN+U may be too narrow, but a U on Mo or W can also open a gap in a crystal that is really a metal.", "r²SCAN+U can choose the wrong magnetic order, or give one to a crystal that really has none.", "A U can give moments to a compound with one d electron that really has none, as it does the metal SrVO₃, and VO₂, whose ions really pair."], "values": {"formation_energy_with_its_atom_put_in_its_element_eV": 10.9, "the_same_with_no_atom_moved_eV": 16.19, "element_as": "black P (space group Cmce; measured enthalpies usually start from red P or else from white P, which lies higher)", "change_of_net_moment_muB": 1.0}, "structure": {"origin_choice": 2, "cell": {"a": 8.812, "c": 8.718}, "sites": [["Al", "4b", 0.75, 0.25, 0], ["Mo", "4c", 0.25, 0.25, 0.1708], ["P", "8f", 0.0651, 0.9349, 0.25], ["O", "4c", 0.25, 0.25, 0.4793], ["O", "16g", 0.085, 0.1067, 0.2265], ["O", "16g", 0.1178, 0.6512, 0.6084]], "relaxed_in": "r²SCAN+U (U = 2.7 eV on Mo)", "starting_structure": "a measured one from the Crystallography Open Database"}, "ground_state": {"method": "r²SCAN+U", "program": "dft", "energy_above_hull_meV_per_atom": 0, "magnetic_order": "antiferromagnetic"}, "notes_on_the_results": {"notes": ["Relaxing moves the nearest atoms: 4 O by 0.18 Å outwards on average. That counts only the distance from the site, and the whole move is up to 1.02 Å. The distances that shorten by 0.4 Å or more, to under 3.6 Å, are 1 O–O from 2.50 to 1.32 Å, 2 Al–O from 3.71 to 2.75 Å, 2 O–P from 3.95 to 3.35 Å, 2 O–O from 3.79 to 3.01 Å and 2 O–O from 3.96 to 3.25 Å.", "The crystal's gap in r²SCAN+U is 3.11 eV, and the vacancy leaves 1.0 empty states in it, about 0.7 eV above the valence band.", "A learned potential (PET-OMat) gave DFT its first guess, and found no other low minimum by pushing the atoms around this vacancy. Eight further starting structures for DFT had a new bond or two between the vacancy's anions, or one anion moved into the empty site. Those gave no clearly lower form. Also relaxed: the same site from a starting structure with bonded anions, 0.05 eV higher (its largest move is O's 0.71 Å and its shortest new contact is O–O at 1.31 Å); the same site from a starting structure with an anion in the empty site, 1.42 eV higher (its largest move is O's 1.64 Å, its shortest new contact is O–O at 1.42 Å and its highest filled level lies about 1.2 eV above the valence band); the same site from a starting structure with an anion in the empty site, 1.72 eV higher (its largest move is O's 1.81 Å, its shortest new contact is O–O at 1.43 Å and its highest filled level lies about 0.6 eV above the valence band); the same site from a starting structure with bonded anions, 2.21 eV higher; the same site from the undistorted crystal, 2.24 eV higher; the same site from a starting structure with bonded anions, 2.31 eV higher; the same site from a starting structure with bonded anions, 2.58 eV higher; the same site from a starting structure with bonded anions, 3.13 eV higher."]}, "run_times": {"this_property": ["The learned potential PET-OMat, relaxations of a supercell with a vacancy (103 atoms, 1 defect position): 5.6 min on 16 vCPUs (AMD EPYC).", "r²SCAN+U relaxation in a fixed cell, 12 runs (2×2×2 k-mesh, spin-polarised): from 1.9 min (104 atoms, 7 steps) to 15 min (103 atoms, 28 steps) on 16 vCPUs (Intel Xeon), summing to 83 min.", "r²SCAN+U single point, 9 runs (spin-polarised): from 22 s (52 atoms, 16 k-points) to 2.9 min (103 atoms, 16 k-points) on 16 vCPUs (Intel Xeon), summing to 15 min.", "Together these used 27 vCPU-hours.", "Its runs, timed or not, include those on the perfect crystal, but not any shared ones behind its element's energy."]}}